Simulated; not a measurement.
{"formula": "Au5Ga", "space_group": "P2_1/m", "property": "Bader charges", "method": {"name": "r²SCAN, with Bader's analysis of the density", "program": "our DFT code", "known_error": "In our tests on over 100 crystals, our DFT code's and VASP's mean charges of an element differed by 0.01 e in the median, and by about 0.3 e at most, in perchlorates, where our DFT code's match a calculation with all the electrons."}, "notes": ["A Bader charge is not an oxidation state: in a salt it's usually smaller, and in an alloy it also counts how the atoms share the space.", "Our own script averages the atoms' charges, and gives any maximum of the density on a bond between two like atoms of a non-metal or metalloid to those atoms.", "Electrons between the atoms, as in an electride, count as an atom's unless the density has a maximum there.", "The values leave out spin–orbit coupling."], "values": {"mean_charges_e": {"Au": -0.15, "Ga": 0.77}, "mean_basin_volumes_Å3": {"Au": 18.5, "Ga": 12.5}}, "structure": {"cell": {"a": 4.791, "b": 8.943, "c": 5.21, "beta": 109.68}, "sites": [["Au", "2e", 0.0767, 0.25, 0.3358], ["Au", "4f", 0.0305, 0.5923, 0.2237], ["Au", "4f", 0.4633, 0.5828, 0.7519], ["Ga", "2e", 0.5012, 0.25, 0.8066]], "relaxed_in": "r²SCAN", "starting_structure": "a calculated one from the Alexandria database"}, "ground_state": {"method": "r²SCAN", "program": "our DFT code", "energy_above_hull_meV_per_atom": 43, "magnetic_order": "none"}, "run_times": {"this_property": ["Our DFT code, r²SCAN single point with Bader charges (12 atoms, 450 k-points): 16 s on 16 vCPUs (AMD EPYC)."]}}